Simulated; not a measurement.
{"formula": "Ag2Au3Ga2", "space_group": "C2/m", "property": "optical response and colour of a metal", "method": {"name": "r²SCAN", "program": "dft", "known_error": "In our tests on 21 metals, its reflectance near 633 nm missed the measured one by 4 percentage points in the median, but by 19 to 28 in copper, TiN and AuAl₂, and in an earlier test by 38 in VN."}, "notes": ["The spectrum is that of independent particles, without local fields or spin–orbit coupling. The free electrons' damping isn't calculated, but taken as 0.1 eV. The transitions between bands are smeared by 0.1 eV, and their lifetimes, which would smooth peaks and dips, are left out.", "A reflectance is a flat surface's at normal incidence, and the colour is that of its mirror reflection in daylight. They and ε are means over polarisations. The film is free-standing and has that mean ε, and the sunlight is AM1.5G. The sphere is far smaller than the wavelength, and a value for a range is a mean over photon energy.", "r²SCAN puts the filled d bands of Ag and Au too high, so any transitions from them begin too low, in a true metal by some tenths of an eV.", "The lowest plasmon is taken as the first energy at which ε₁ rises through zero with an ε₂ under 2, or under 5 if that zero is sharp."], "values": {"unscreened_plasma_energy_of_free_electrons_eV": 5.85, "least_unscreened_plasma_energy_over_polarisations_eV": 5.24, "polarisation_of_plasmon_and_onset": "in the direction in which the crystal conducts best", "lowest_plasmon_eV": null, "interband_onset_eV": null, "reflectance_percent": {"450 nm": 70, "550 nm": 74, "633 nm": 76, "650 nm": 76}, "permittivity_at_633_nm": {"ε1": -20, "ε2": 21}, "interband_ε2": {"0.5 eV": 91, "0.75 eV": 75, "1 eV": 51, "1.25 eV": 40, "1.5 eV": 33, "2 eV": 19, "3 eV": 7.2, "5 eV": 4.5}, "plasmonic_quality_−ε1/ε2_at_633_nm": 0.99, "colour_CIELAB": {"L*": 89, "a*": 0, "b*": 3, "C*": 3}, "sunlight_absorbed_by_an_opaque_piece_percent": 25, "daylight_through_a_10_nm_film_percent": 22, "width_of_hyperbolic_range_eV": 0.0, "absorption_of_a_small_sphere_in_water_um2_per_um3": {"400 to 700 nm": 15, "700 to 1350 nm": 2.8}, "mean_interband_ε2_from_800_to_2500_nm": 56}, "structure": {"cell": {"a": 9.81, "b": 3.957, "c": 6.635, "beta": 107.07}, "sites": [["Ag", "4i", 0.3958, 0, 0.2568], ["Au", "2a", 0, 0, 0], ["Au", "4i", 0.1314, 0, 0.4413], ["Ga", "4i", 0.3219, 0, 0.8145]], "relaxed_in": "r²SCAN", "starting_structure": "a calculated one from the Alexandria database"}, "ground_state": {"method": "r²SCAN", "program": "dft", "energy_above_hull_meV_per_atom": 81, "magnetic_order": "none"}, "notes_on_the_results": {"notes": ["The free electrons' plasma energy is 5.85 eV (6.6 along b, 5.6 at 30° from c and 5.2 at 13° from a). The plasmon is given for light polarised in the direction in which the crystal conducts best. That polarisation's ε₁ first rises through zero at 9.96 eV, but with an ε₂ of 2.3 that is too damped to count as a plasmon. With such a loss a zero counts only if its width is under a fifth of its energy, and this one's width is more than that energy. That polarisation has no plasmon up to 21 eV.", "For light polarised in the direction in which the crystal conducts best, the ε₂ of the transitions between bands is already over 1 at 0.3 eV, the lowest energy that is looked at, so no onset is given.", "At 633 nm, depending on the polarisation, the reflectance runs from 71 to 79%, a contrast of 8 points.", "The absorption of a small sphere of it in water has no strong, clear peak between 0.5 and 5 eV, but rises to 99 μm² per μm³ by 5 eV. The sphere's plasmon needs ε₁ near −3.5 and a small ε₂.", "From 7.90 eV to 8 eV, the highest that is looked at, ε₁ is negative for one polarisation and positive for another. But to count as hyperbolic it has to be larger in size than ε₂ in both, and no such range is 0.05 eV wide. Within that stretch it comes nearest at 7.99 eV, where ε is −0.53 + 3.3i at 30° from c and 0.04 + 2.9i at 13° from a."]}, "run_times": {"this_property": ["r²SCAN single point with independent-particle optics (7 atoms, 576 k-points, 99 bands, k·p interpolation between the k-points): 2.7 min on 4 vCPUs (Intel Xeon)."]}}